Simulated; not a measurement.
{"formula": "PuCoGeH2", "space_group": "Cmcm", "property": "relaxed structure and formation energy", "method": {"name": "r²SCAN", "program": "dft", "known_error": "On compounds of Pa to Cm in our tests, with or without rVV10, it missed over 50 measured formation enthalpies by 0.07 to 0.08 eV per atom and 147 volumes by 2.2% on average."}, "notes": ["A learned potential took the relaxation's first steps, and DFT finished it. No distortion of lower symmetry was looked for, except any that an order of spins or orbitals brings, so the crystal may be unstable against one.", "The values with spin–orbit coupling rest on a further run, with no atom moved and the spins started along c. All the others leave it out. With Pa to Cm we haven't tested the coupling's effect on the formation energy against measurement, and it can differ much between functionals and between programs.", "The hull is built from a list of measured and predicted phases of these elements, in the same method. Most of those were relaxed by a learned potential and then loosely by DFT, which in a few left the potential's cell as it was.", "In our tests the cohesive energies of 22 transition metals missed by 0.4 eV per atom on average, and a compound carries its elements' errors in proportion.", "In our tests the cohesive energies of Th to Cm missed by up to 1 eV per atom.", "The density takes Pu's mass number as 244.", "The states at the Fermi level are averaged over about 0.1 eV.", "The formation energy leaves out zero-point energy, which matters with so much hydrogen.", "Our list of phases has no other structure of this formula, so none was compared.", "A partly filled 5f shell has several states in r²SCAN, and a calculation can end in one that is up to 0.1 eV per atom above the lowest, with another gap and another ranking of the magnetic orders. In our tests, r²SCAN's volumes for metals with moments on plutonium ran from 6% too small to 10% too large.", "The moments on plutonium are the spins alone, without the orbital moment, which opposes the spin and is usually as large or larger. The real moments on plutonium, and their order, may be quite different, and in many such metals they vanish. With five 5f electrons plutonium's real moment is about 1 μB at most, and with six it is zero, so a larger spin here doesn't mean a larger real moment.", "Plutonium has no stable isotope, so this crystal is radioactive.", "DFT can miss strong correlation in the 5f bands of plutonium, so the real states at the Fermi level may be quite different.", "r²SCAN can give a metal moments that are too large, or that the real one lacks, and can choose the wrong order."], "structure": {"cell": {"a": 3.828, "b": 10.517, "c": 5.787}, "sites": [["Pu", "4c", 0, 0.2897, 0.25], ["Co", "4a", 0, 0, 0], ["Ge", "4c", 0, 0.57, 0.25], ["H", "8f", 0, 0.152, 0.5562]], "relaxed_in": "r²SCAN", "before_relaxation": {"source": "a calculated one from the Alexandria database", "space_group": "Cmcm", "cell": {"a": 3.894, "b": 10.465, "c": 5.584}, "sites": [["Pu", "4c", 0, 0.2891, 0.25], ["Co", "4a", 0, 0, 0], ["Ge", "4c", 0, 0.5701, 0.25], ["H", "8f", 0, 0.1515, 0.5627]]}}, "values": {"formation_energy_eV_per_atom": -0.461, "energy_above_hull_meV_per_atom": 13, "cohesive_energy_eV_per_atom": 3.76, "band_gap_eV": 0.0, "states_at_fermi_level_per_eV_per_atom": 0.4, "unenhanced_sommerfeld_coefficient_mJ_per_K2_per_mol_of_atoms": 0.95, "density_g_per_cm3": 10.77, "volume_Å3_per_atom": 11.65, "magnetic_order": "ferromagnetic", "kind_of_order_is_decided_in_this_method": true, "net_moment_μB_per_formula_unit": 5.96, "formation_energy_with_spin_orbit_eV_per_atom": -0.463, "band_gap_with_spin_orbit_eV": 0.0, "states_at_fermi_level_with_spin_orbit_per_eV_per_atom": 0.34, "dimensions_of_bonding": 3, "is_polar": false, "nearest_neighbours_Å": {"Co–H": 1.63, "Pu–H": 2.29, "Co–Ge": 2.51}, "neighbours": {"Pu": "6 H (2 at 2.29 and 4 at 2.30 Å), 5 Ge (1 at 2.95, 2 at 3.00 and 2 at 3.25 Å), 6 Co (4 at 3.26 and 2 at 3.37 Å) and 4 Pu at 3.57 Å", "Co": "2 H at 1.63 Å (180° apart) and 4 Ge at 2.51 Å", "Ge": "4 Co at 2.51 Å, 5 Pu (1 at 2.95, 2 at 3.00 and 2 at 3.25 Å) and 2 Ge at 3.25 Å", "H": "1 Co at 1.63 Å and 3 Pu (1 at 2.29 and 2 at 2.30 Å)"}, "shortest_distances_of_other_pairs_Å": {"Co–Co": 2.89}, "lowest_mixture_of_other_formulas": [{"formula": "PuH3", "space_group": "P6_3/mmc", "share_of_atoms": 0.533, "formation_energy_eV_per_atom": -0.592, "structure_is_from": "the Materials Project"}, {"formula": "PuCo2Ge2", "space_group": "I4/mmm", "share_of_atoms": 0.333, "formation_energy_eV_per_atom": -0.432, "structure_is_by_analogy": true}, {"formula": "CoGe", "space_group": "Pnma", "share_of_atoms": 0.133, "formation_energy_eV_per_atom": -0.104, "structure_is_by_analogy": true}], "energy_above_that_mixture_meV_per_atom": 13}, "notes_on_the_results": {"notes": ["Through its 6 H, Pu shares edges with 6 Pu. That count leaves out Co and Ge.", "The formation energy is relative to distorted δ-Pu (not its usual form, antiferromagnetic in r²SCAN, unlike the real metal), ferromagnetic fcc Co (lower in r²SCAN than its usual form), diamond Ge and H₂ molecules."]}, "run_times": {"relaxation_and_ground_state": ["The learned potential PET-OMat, first guess at the structure, which DFT may not use (10 atoms): 11 s on 4 vCPUs (AMD EPYC).", "r²SCAN single point, 3 runs (10 atoms, spin-polarised): from 35 s (80 k-points) to 4.6 min (384 k-points, light settings) on 4 vCPUs (Intel Xeon), summing to 6.6 min.", "r²SCAN single point, 15 runs (spin-polarised): from 31 s (20 atoms, 192 k-points, light settings) to 10 min (40 atoms, 96 k-points, light settings) on 16 vCPUs (Intel Xeon), summing to 42 min.", "r²SCAN relaxation, 4 runs (spin-polarised): from 2.1 min (10 atoms, 320 k-points, 9 steps) to 17 min (20 atoms, 180 k-points, 8 steps) on 16 vCPUs (Intel Xeon), summing to 34 min.", "r²SCAN single point with band energies (10 atoms, 960 k-points, bands at 330 k-points, spin-polarised): 55 s on 16 vCPUs (Intel Xeon).", "r²SCAN single point with density of states (10 atoms, 162 k-points, 1,296-point k-mesh for the density of states, spin-polarised): 22 s on 16 vCPUs (Intel Xeon).", "r²SCAN+SOC single point with density of states (10 atoms, 162 k-points, 1,296-point k-mesh for the density of states): 4.4 min on 16 vCPUs (Intel Xeon).", "Together these used 22 vCPU-hours."]}}